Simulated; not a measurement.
{"formula": "Ta2Nb2Pd", "space_group": "Fmmm", "property": "electric field gradients and quadrupole couplings", "method": {"name": "r²SCAN", "program": "our DFT code", "known_error": "In our tests on 74 crystals, 83 quadrupole couplings of various elements lay typically 10% from the measured ones, and within 25% four times in five, though small ones can be far off."}, "notes": ["The gradients are for atoms at rest. Vzz is the tensor's principal value of largest size. A coupling is the size of eQVzz/h, for the isotope's tabulated quadrupole moment Q (Stone, IAEA, INDC(NDS)-0833, 2021).", "Spin–orbit coupling is left out, which can move the gradients at and beside Ta. In our tests it moved some heavy elements' by next to nothing, and Bi's in Bi₂Se₃ by over half.", "The gradient at Pd is what is left of large parts that cancel. In our repeats of gradients over 0.3 × 10²¹ V/m² that passed our other checks, our DFT code's and VASP's sizes differed by over a quarter at 3 of 36 sites of Pd and 12 of 55 of Pt."], "caution": "Some of these results are doubtful; see the notes after them.", "values": {"sites": {"Ta": {"Vzz_1e21_V_per_m2": 2.47, "asymmetry": 0.29, "isotope": "181Ta", "quadrupole_coupling_size_MHz": 189, "highest_NQR_line_MHz": 40.2}, "Nb": {"Vzz_1e21_V_per_m2": 3.84, "asymmetry": 0.24, "Vzz_axis": "along b", "isotope": "93Nb", "quadrupole_coupling_size_MHz": 29.7, "highest_NQR_line_MHz": 4.93}, "Pd": {"Vzz_1e21_V_per_m2": -4.73, "asymmetry": 0.24, "isotope": "105Pd", "quadrupole_coupling_size_MHz": 75.6, "highest_NQR_line_MHz": 22.4}}}, "structure": {"cell": {"a": 3.394, "b": 4.536, "c": 22.534}, "sites": [["Ta", "8i", 0, 0, 0.1983], ["Nb", "8i", 0, 0, 0.4037], ["Pd", "4a", 0, 0, 0]], "relaxed_in": "r²SCAN", "starting_structure": "a calculated one, made by putting other elements into a structure from the Materials Project or the Crystallography Open Database and relaxing it with the learned potential PET-OMat"}, "ground_state": {"method": "r²SCAN", "program": "our DFT code", "energy_above_hull_meV_per_atom": 41, "magnetic_order": "none"}, "notes_on_the_results": {"notes": ["By Löwdin's projections, Nb's d orbitals hold 4.34 electrons, and dxy + dx²−y² − (dxz + dyz)/2 − dz² is −0.10, with z along the axis of Vzz. These counts move charge from anions to cations, so they compare only between sites with like neighbours, and to about 0.03 electron. A positive imbalance makes Vzz more positive, but uneven p orbitals, which aren't counted, often outweigh it.", "At Ta and Pd, a coarser mesh of k-points may change the gradient by up to a quarter, or by 0.04 × 10²¹ V/m² where it is small."]}, "run_times": {"this_property": ["Our DFT code, r²SCAN single point with electric field gradients (5 atoms, 4,680 k-points): 22 s on 16 vCPUs (AMD EPYC).", "Our DFT code, r²SCAN single point with electric field gradients (5 atoms, 2,240 k-points): 27 s on 4 vCPUs (AMD EPYC).", "Our DFT code, r²SCAN single point (5 atoms, 1,152 k-points): 18 s on 4 vCPUs (AMD EPYC).", "Together these used 8.9 vCPU-minutes."]}}